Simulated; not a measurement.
{"property": "core-level binding energies and their shifts (XPS)", "molecule": "NMe3", "molecule_name": "trimethylamine", "structure_from": "One conformer of a single free molecule, which r²SCAN+rVV10 in our DFT code relaxed from the learned potential OrbMol's. Some such vapours are largely dimers, and some of these compounds may never have been made.", "series": ["Core levels of ammonia and the methylamines, as free molecules, changing the number of methyl groups"], "definition": "A binding energy is the energy that takes one electron out of that atom's core shell, with the other electrons relaxed and the nuclei held, as in the main line of an X-ray photoelectron spectrum (XPS). It counts from the vacuum level. A shift is this line less the other, so that a positive one is a higher binding energy. Its initial-state part is the change in the depth of the shell's Kohn–Sham level without a hole, and its final-state part is the rest, which is negative where the hole is better screened. Satellites, multiplets and vibrations are left out.", "method": "Plane-wave PAW DFT in VASP 6.6.1, in r²SCAN, HSE06, RPBE and PBEsol, all on that one structure, with a cutoff of 450 eV, real-space projectors, Gaussian smearing of 0.05 eV and a cube 15 Å wide, with the Coulomb kernel cut off. The PAW files are C, N_GW and H. Each energy is the difference of two self-consistent total energies, with and without the hole (ΔSCF). The hole is spherical and has no spin, and the rest of the core is frozen. The runs have no spin. The electron leaves the molecule. With a hole the bands' fillings are held, with few or no empty bands, so VASP's warnings of too few bands and of their order are expected. The energy is minimised until a step gains under 3 meV, or for at most 40 steps (twice, if those still gain over 30), in PBEsol from the ground state's orbitals, and then in each other functional from the last one's. That aims at the state which grows out of the ground state, though where the hole pulls an empty level down, electrons can drift into it. Charges are Bader's, from critic2, and count the hole's own. They're only a rough guide to a shift, since a hole makes its atom's basin swell, and the border between two atoms of one element moves easily.", "scale": "The calculation gives only differences, so each functional is made to match one measured line of each element, which no shift depends on: C 1s at 290.84 eV in CH4 gas (as given by Wang and Chong, 2025); N 1s at 405.52 eV in NH3 gas (as given by Jana and Herbert, 2023).", "known_errors": "Our lab check was on free molecules. r²SCAN missed 90 measured shifts between two gases or two atoms of one by 0.14 eV on average, or 7% of their mean size (HSE06 by 0.16 eV, RPBE by 0.21 eV and PBEsol by 0.17 eV), and by 0.8 at most, and had the right sign in 86 of the 86 of 0.2 eV or more. That met our own marks. On the molecules by which we chose the PAW files, r²SCAN's shifts differed on average from those of all-electron PySCF, whose whole core relaxes, by 0.05 eV for C (1%; 10 molecules; 0.03 eV in the final-state part alone) and 0.04 eV for N (1%; 8 molecules; 0.02 eV in the final-state part alone). A line also depends on its structure: bonds 0.02 Å shorter moved one molecule's Hf 4f by 0.22 eV.", "second_code": "PySCF repeated the shifts on the same structures, also with a spherical hole that has no spin, but always in the line's own shell, and with the whole core relaxed. Its r²SCAN has all electrons, scalar relativity (X2C), and Dyall's triple-zeta basis, with its core functions on the hole's atom. That missed 84 of our check's measured shifts by 0.14 eV on average, or 7%, where VASP's r²SCAN missed them by 0.13. Its CCSD(T) correlates the valence of a Hartree–Fock state, in which our own script holds the hole as a fixed potential. It has no relativity, and def2-TZVP, which is uncontracted on the hole's atom. That missed 59 of our check's measured shifts by 0.07 eV on average, or 3%, where VASP's r²SCAN missed them by 0.10.", "lines": [{"line": "C 1s", "atom": "C1", "which_is": "C bonded to 3 H and N", "atoms_like_it_with_itself": 3, "bond_lengths_ang": {"H": [1.09, 1.09, 1.11], "N": [1.45]}, "binding_energy_eV": {"r²SCAN": 291.27, "HSE06": 291.29, "RPBE": 291.22, "PBEsol": 291.28}, "shifts": [{"from": "free CH4's C bonded to 4 H", "eV": {"r²SCAN": 0.43, "HSE06": 0.45, "RPBE": 0.38, "PBEsol": 0.44}, "initial-state_part_in_r²SCAN_eV": 0.94, "final-state_part_in_r²SCAN_eV": -0.51}], "that_shift_in_PySCF": {"eV": {"r²SCAN": 0.42, "CCSD(T)": 0.47}}, "in_r²SCAN": {"bader_charge_without_and_with_the_hole_e": [0.34, -0.76]}}, {"line": "N 1s", "atom": "N2", "which_is": "N bonded to 3 C", "atoms_like_it_with_itself": 1, "bond_lengths_ang": {"C": [1.45, 1.45, 1.45]}, "binding_energy_eV": {"r²SCAN": 404.75, "HSE06": 404.79, "RPBE": 404.74, "PBEsol": 404.91}, "shifts": [{"from": "free NH3's N bonded to 3 H", "eV": {"r²SCAN": -0.77, "HSE06": -0.73, "RPBE": -0.78, "PBEsol": -0.61}, "initial-state_part_in_r²SCAN_eV": 0.46, "final-state_part_in_r²SCAN_eV": -1.23}], "that_shift_in_PySCF": {"eV": {"r²SCAN": -0.76, "CCSD(T)": -0.8}}, "in_r²SCAN": {"bader_charge_without_and_with_the_hole_e": [-1.12, -1.13]}}], "agreement_of_the_functionals": {"shifts_whose_sign_they_agree_on": 2, "shifts_whose_sign_they_disagree_on": 0, "their_mean_span": "0.12 eV, or 20% of the shifts' mean size"}, "structure": {"about": "In Å. The atoms with lines are numbered.", "atoms": ["C1 0.00 0.00 0.00", "N2 0.56 0.96 0.93", "C 0.27 2.31 0.51", "C 1.99 0.76 1.07", "H -0.81 2.46 0.45", "H 0.66 3.02 1.25", "H 0.71 2.56 -0.47", "H 0.20 -1.01 0.35", "H 0.42 0.10 -1.02", "H -1.08 0.14 -0.06", "H 2.39 1.46 1.80", "H 2.53 0.91 0.12", "H 2.19 -0.25 1.42"]}, "run_times": ["a molecule's ground state and core hole in PySCF, in r²SCAN, 2 runs (13 atoms): 96 to 115 s each on 16 vCPUs (AMD EPYC, Intel Xeon).", "a molecule's ground state and core hole in PySCF, in CCSD(T), 2 runs (13 atoms): 271 to 322 s each on 16 vCPUs (Intel Xeon)."]}